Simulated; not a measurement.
{"formula": "LaNiCuGa", "space_group": "R3m", "property": "electric field gradients and quadrupole couplings", "method": {"name": "r²SCAN", "program": "our DFT code", "known_error": "In our tests on 74 crystals, 83 quadrupole couplings of various elements lay typically 10% from the measured ones, and within 25% four times in five, though small ones can be far off."}, "notes": ["The gradients are for atoms at rest. Vzz is the tensor's principal value of largest size. A coupling is the size of eQVzz/h, for the isotope's tabulated quadrupole moment Q (Stone, IAEA, INDC(NDS)-0833, 2021).", "The gradient at Ni is less sure than the known error says. In our repeats of gradients over 0.3 × 10²¹ V/m² that passed our other checks, our DFT code's and VASP's sizes differed by over a quarter at 17 of 48 sites of Ni and 12 of 44 of Ir, against 4% of all others."], "caution": "Some of these results are doubtful; see the notes after them.", "values": {"sites": {"La": {"Vzz_1e21_V_per_m2": -8.32, "asymmetry": 0.0, "isotope": "139La", "quadrupole_coupling_size_MHz": 41.4, "highest_NQR_line_MHz": 8.88}, "Ni": {"Vzz_1e21_V_per_m2": 7.33, "asymmetry": 0.0, "isotope": "61Ni", "quadrupole_coupling_size_MHz": 28.7, "highest_NQR_line_MHz": 14.4}, "Cu": {"Vzz_1e21_V_per_m2": 7.58, "asymmetry": 0.0, "Vzz_axis": "along c", "isotope": "63Cu", "quadrupole_coupling_size_MHz": 40.3, "highest_NQR_line_MHz": 20.2}, "Ga": {"Vzz_1e21_V_per_m2": 9.7, "asymmetry": 0.0, "isotope": "69Ga", "quadrupole_coupling_size_MHz": 40.1, "highest_NQR_line_MHz": 20.1}}}, "structure": {"cell": {"a": 4.219, "c": 14.728}, "sites": [["La", "3a", 0, 0, 0], ["Ni", "3a", 0, 0, 0.1905], ["Cu", "3a", 0, 0, 0.8035], ["Ga", "3a", 0, 0, 0.5126]], "relaxed_in": "r²SCAN", "starting_structure": "a calculated one from the Alexandria database"}, "ground_state": {"method": "r²SCAN", "program": "our DFT code", "energy_above_hull_meV_per_atom": 42, "magnetic_order": "none"}, "notes_on_the_results": {"notes": ["By Löwdin's projections, Cu's d orbitals hold 9.70 electrons, and dxy + dx²−y² − (dxz + dyz)/2 − dz² is −0.02, with z along the axis of Vzz. These counts move charge from anions to cations, so they compare only between sites with like neighbours, and to about 0.03 electron. A positive imbalance makes Vzz more positive, but uneven p orbitals, which aren't counted, often outweigh it.", "At La, Ni and Ga, a coarser mesh of k-points may change the gradient by up to a quarter, or by 0.04 × 10²¹ V/m² where it is small."]}, "run_times": {"this_property": ["Our DFT code, r²SCAN single point with electric field gradients (4 atoms, 15,680 k-points): 46 s on 16 vCPUs (AMD EPYC).", "Our DFT code, r²SCAN single point with electric field gradients (4 atoms, 5,600 k-points): 62 s on 4 vCPUs (AMD EPYC).", "Our DFT code, r²SCAN single point (4 atoms, 3,125 k-points): 51 s on 4 vCPUs (AMD EPYC).", "Together these used 20 vCPU-minutes."]}}